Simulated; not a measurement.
{"step": "Hf(N(CH3)2)(NH3)(Cp)* → Hf(N(CH3)2)(Cp)* + NH3*", "abbreviations": {"Cp": "cyclopentadienyl, C5H5"}, "face": "HfN(100)", "about": "Part of a network of reactions for the thermal atomic layer deposition of HfN on itself. The slab was cut from the crystal at rev-vdW-DF2's lattice (a = 4.529 Å), and is 6.9 Å thick, with its lowest 50% of atoms held and Hf and N outermost. In rev-vdW-DF2 it had the lowest surface energy of 6 endings with the film's own formula, of 6 low-index faces that aren't polar, each in its smallest cell. In rev-vdW-DF2's tests of this slab with Cl, CO and an adatom, a finer k-mesh than the energies' moved an energy of adsorption by up to 0.02 eV (1.1%), a wider cell (where the site was the same) by 0.01 eV (0.6%), and more held layers by 0.07 eV (3.0%), where the percentages are of those energies' mean size. Its low work function can bring the program's warning of density in the vacuum, but 7.5 Å more vacuum moved the energies of NH₃, NH₂ and Br by at most 0.001 eV (0.1% of their binding). Vibrations are taken on a rigid slab, so by the reduced mass the stretch of a bond to one of its N, other than H's, can be a quarter or more too low.", "method": "Plane-wave PAW DFT in our DFT code. rev-vdW-DF2 made the structures and vibrations, from starts that learned potentials proposed, and r²SCAN+rVV10, optB88-vdW and RPBE are single points on those structures. optB88-vdW is close kin to rev-vdW-DF2, so their agreement shows little, and RPBE has no dispersion, so it binds large fragments too weakly. A star marks what is adsorbed. Each fragment is alone in its cell on a clean face, where a film that grows is crowded and rough. Energies are electronic, with no zero-point energy unless they say so. The slab is Hf60N60, with its lowest 60 atoms held, in a cell of 1.54 nm² by 25 Å, with a dipole correction. Its k-mesh is 2×2 shifted for structures and 3×3 shifted for energies, which are extrapolated from a Gaussian smearing of 0.2 eV. Each energy had a search for lower electronic states. rev-vdW-DF2's also tested for a magnet, and the other methods have spin only where it found one. Wavenumbers are with the slab held still, so by the reduced mass the stretch of a bond to one of its atoms is too low, by up to about half where that atom is much the lighter. Reactants and products are each at their lowest found, and apart, from runs that aren't among those timed here. Atoms count as bonded within 1.22 times the sum of their covalent radii plus 0.1 Å, and hollows of different stacking aren't told apart.", "search": "The learned potential PET-MAD began 18 scans and 40 guesses with the bonds half made, and refined the lowest, which it also tried at 24 other places. Another learned potential climbed from 32 copies of the lowest tops. DFT tried 2 of the lowest paths, and a lower one may exist. Moves between sites and conformers are taken to be faster than the step. One calculator jumped between all these structures, which is the likely cause of any warning on its trajectory's energy.", "known_errors": ["Against 15 barriers of small molecules on Ru, Rh, Ir and NiAl, derived from measurements (three are those of functionals that match molecular beams, one of them RPBE), the mean absolute error was 0.41 eV (46% of the mean size) in rev-vdW-DF2, 0.50 (55%) in r²SCAN+rVV10, 0.35 (39%) in optB88-vdW and 0.16 (18%) in RPBE. On average rev-vdW-DF2 put the 7 from the gas 0.56 eV (77%) too low, the 5 splittings on the surface 0.29 eV (31%) too low and the 3 recombinations 0.28 eV (22%) too high. In rev-vdW-DF2, 29 differences between them of over 0.2 eV (0.87 on average) were 58% off, and 86% had the right sign. So rev-vdW-DF2 missed our pass mark (0.2 eV and 25%, with differences under 50% off and 85% right in sign). RPBE met it. Trends between faces are barely tested. No measured case had a halogen, a precursor or a large ligand, or was on Mo or a silicide.", "In all 26 whole reactions that were checked against tabulated enthalpies (of metal halides, carbonyls and RuO₄), all four methods put the way from the gaseous precursor to the film too far uphill, by a mean 1.6 to 1.9 eV a molecule (47% to 57% of the mean size). Their spread doesn't show this error, and how it's shared among the steps is unknown.", "A random 162 steps were searched again on PET-MAD alone, about three times as hard and from another seed. In rev-vdW-DF2 its top was over 0.1 eV lower (about 14% of a typical barrier) in 24, and that much higher in 11. Only 10 of the lower ones were converged saddles that lead to the products, and those were at most 0.5 eV lower.", "As a test of the program alone, VASP made r²SCAN+rVV10 single points on the same structures for 1099 steps of smaller fragments without spin. Its barriers differed from our DFT code's by a mean 0.004 eV (0.6% of their mean size), and by at most 0.03."], "outcome": "The top is a saddle that was converged on DFT's forces, with a negative curvature along its mode. DFT relaxations from its two sides gave the structures before and after it. Those could stop at 0.05 eV/Å, so either may be a shelf and no true minimum.", "top_above_the_reactants_eV": {"rev-vdW-DF2": 0.19, "r²SCAN+rVV10": 0.33, "optB88-vdW": 0.2, "RPBE": 0.2, "range": "0.14 eV, 61% of their mean size (0.14 eV without RPBE)"}, "reaction_energy_eV": {"rev-vdW-DF2": -0.89, "r²SCAN+rVV10": -0.88, "optB88-vdW": -0.93, "RPBE": -1.06, "range": "0.18 eV, 19% of their mean size (0.05 eV without RPBE)", "signs": "agree"}, "rates": {"about": "By transition-state theory, at kT/h over the highest in free energy of the top and the two sides, with no tunnelling, diffusion or count of equivalent paths. Where two fragments meet, a constant is per site, and is to be multiplied by both coverages. The adsorbate's atoms vibrate harmonically on a rigid slab, with imaginary modes and those under 50 cm⁻¹ raised to that, which understates the entropy of what is loosely bound.", "°C": [200, 300, 400], "forward": {"rev-vdW-DF2_zero_point_change_to_the_top_eV": 0.01, "rev-vdW-DF2_prefactor_over_the_top_at_300_°C_per_s": "1.8e+13", "log10_rate_constant_per_s": {"rev-vdW-DF2": [11.0, 11.5, 11.7], "r²SCAN+rVV10": [9.6, 10.2, 10.7], "optB88-vdW": [11.0, 11.4, 11.7], "RPBE": [11.0, 11.4, 11.7], "range": [1.4, 1.3, 1.0], "range_without_RPBE": [1.4, 1.3, 1.0]}}, "backward": {"rev-vdW-DF2_zero_point_change_to_the_top_eV": -0.04, "rev-vdW-DF2_prefactor_over_the_top_at_300_°C_per_s": "5.9e+11", "log10_rate_constant_per_s": {"rev-vdW-DF2": [0.6, 2.6, 3.9], "r²SCAN+rVV10": [-0.7, 1.5, 3.0], "optB88-vdW": [0.2, 2.2, 3.6], "RPBE": [-1.2, 1.1, 2.7], "range": [1.8, 1.5, 1.2], "range_without_RPBE": [1.3, 1.1, 0.9]}}}, "in_rev-vdW-DF2": {"apart": {"Hf(N(CH3)2)(NH3)(Cp)*": "Hf to 4 Hf and 1 N; N to 1 Hf; C to 1 Hf (×2)", "Hf(N(CH3)2)(Cp)*": "Hf to 4 Hf and 1 N; N to 1 Hf; C to 1 Hf", "NH3*": "N to 1 Hf"}, "along_the_path": {"before": {"eV_against_the_top_on_the_structures_mesh": -0.16, "parting_Hf1–N21_Å": 2.42, "bonded": "Hf to 4 Hf and 1 N; N to 1 Hf; C to 1 Hf; H to 1 Hf"}, "top": {"eV_against_the_top_on_the_structures_mesh": 0.0, "parting_Hf1–N21_Å": 2.46, "bonded": "Hf to 4 Hf and 1 N; N to 1 Hf; C to 1 Hf"}, "after": {"eV_against_the_top_on_the_structures_mesh": -0.45, "parting_Hf1–N21_Å": 3.41, "bonded": "Hf to 4 Hf and 1 N; N to 1 Hf (×2)"}}, "at_the_top": {"bonds_to_the_slab_Å": {"Hf1–N(s)": [2.19], "Hf1–Hf(s)": [3.13, 3.14, 3.17, 3.22], "N6–Hf(s)": [2.29], "C11–Hf(s)": [2.85]}, "own_bonds_Å": {"Hf1–N6": 2.31, "C2–N6": 1.47, "N6–C7": 1.47, "Hf1–C11": 2.41, "Hf1–C13": 2.45, "C11–C13": 1.45, "Hf1–C15": 2.5, "C13–C15": 1.42, "Hf1–C17": 2.52, "C15–C17": 1.42, "Hf1–C19": 2.45, "C11–C19": 1.44, "C17–C19": 1.43, "Hf1–N21": 2.46}, "bader_charge_e": -0.12, "bader_charges_e": {"Hf1": 1.52, "C2": 0.3, "N6": -1.21, "C7": 0.31, "C11": -0.28, "C13": -0.19, "C15": -0.14, "C17": -0.16, "C19": -0.18, "N21": -1.13}, "work_function_eV": {"clean": 2.87, "with_it": 2.62}, "d_band_centre_of_the_bonded_atoms_when_clean_eV": 1.44, "largest_move_of_a_slab_atom_Å": 0.16, "wavenumbers_cm-1": "83i 36 60 68 75 88 98 137 146 163 167 194 234 241 257 258 262 301 310 328 404 430 482 537 572 580 700 730 745 769 813 845 849 903 943 967 1018 1021 1038 1066 1077 1093 1113 1188 1192 1216 1306 1344 1363 1386 1388 1392 1410 1429 1440 1457 1560 1566 2761 2818 2861 2874 2963 2976 2984 3058 3106 3121 3125 3138 3279 3368", "structure_Å": "Hf1 0.00 0.00 2.13; C2 0.81 3.13 2.93; H3 -0.11 3.48 2.45; H4 0.62 3.00 4.02; H5 1.56 3.94 2.83; N6 1.31 1.89 2.31; C7 2.62 1.62 2.92; H8 2.54 1.56 4.03; H9 3.02 0.67 2.55; H10 3.35 2.43 2.70; C11 -0.54 -2.27 2.74; H12 -0.94 -3.12 2.17; C13 0.84 -2.09 3.11; H14 1.68 -2.67 2.74; C15 0.88 -1.15 4.18; H16 1.78 -0.79 4.67; C17 -0.45 -0.75 4.49; H18 -0.73 -0.05 5.28; C19 -1.33 -1.43 3.61; H20 -2.42 -1.39 3.61; N21 -1.79 1.59 2.73; H22 -1.47 1.87 3.67; H23 -2.02 2.48 2.24; H24 -2.68 1.10 2.86; Hf(s) -1.91 1.17 -0.11; Hf(s) 1.26 1.94 0.02; Hf(s) -1.11 -1.96 -0.04; Hf(s) 2.05 -1.19 -0.05; N(s) 0.07 0.02 -0.05"}}, "notes": ["Whatever has over nine atoms other than H is in a wider cell than the rest. Each energy is taken against its own cell's clean slab."], "run_times": ["a search for a fragment's poses with the learned potential PET-MAD (144 atoms): 1,385 s on 16 vCPUs (AMD EPYC).", "a search for a step's saddles with the learned potential PET-MAD (144 atoms): 2,142 s on 16 vCPUs (Intel Xeon).", "rev-vdW-DF2 search for a saddle and its ends in our DFT code, with the learned potential PET-MAD choosing the steps, 2 runs (144 atoms): 2,028 to 2,478 s each on 16 vCPUs (AMD EPYC).", "rev-vdW-DF2 relaxation of a slab in our DFT code (120 atoms): 125 s on 16 vCPUs (AMD EPYC).", "a run of our DFT code that needed more memory, 2 runs (120 to 144 atoms): 292 to 1,107 s each on 16 vCPUs (AMD EPYC, Intel Xeon).", "rev-vdW-DF2 single point on a slab in our DFT code, with a search for lower electronic states, 2 runs (120 to 144 atoms): 928 to 1,178 s each on 32 vCPUs (AMD EPYC, Intel Xeon).", "r²SCAN+rVV10 single point on a slab in our DFT code, with a search for lower electronic states, 2 runs (120 to 144 atoms): 642 to 899 s each on 16 vCPUs (AMD EPYC, Intel Xeon).", "optB88-vdW single point on a slab in our DFT code, with a search for lower electronic states, 2 runs (120 to 144 atoms): 210 to 219 s each on 16 vCPUs (AMD EPYC).", "RPBE single point on a slab in our DFT code, with a search for lower electronic states, 2 runs (120 to 144 atoms): 138 to 162 s each on 16 vCPUs (AMD EPYC).", "rev-vdW-DF2 single point on a slab in our DFT code, with a search for lower electronic states (120 atoms): 70 s on 16 vCPUs (AMD EPYC).", "searches for saddles and their ends with a learned potential, and not DFT (144 atoms): 28 s on one shared H100.", "rev-vdW-DF2 force constants of an adsorbate by finite differences in our DFT code, 4 runs (144 atoms): 1,520 to 3,255 s each on 16 vCPUs (AMD EPYC, Intel Xeon)."]}